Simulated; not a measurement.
{"formula": "Ba3TiTa4O15", "space_group": "P4/mbm", "property": "orbital make-up of the electronic states", "method": {"name": "r²SCAN, with Löwdin's projections of the states", "program": "our DFT code", "known_error": "In our tests on 61 crystals, our DFT code and VASP agreed within 0.05 eV on a centre and 1 point on a share nine times in ten, but another choice of orbitals often changes a share by 10 to 60% of itself, and typically moves a centre by 0.1 eV, or by 0.3 for an early metal's d and 0.7 for a metal's p."}, "notes": ["Our DFT code projects the states on free atoms' orbitals, made orthogonal by Löwdin's method, and our own script averages over energy, so counts and shares are approximate.", "A shell's centre is the mean energy of the middle 80% of its filled states, over all its element's atoms, and its marks are the means around their 10% and 90% points. Its count includes its share of the bonds, so a formally empty shell has one too.", "What a shell has below the lowest energy that is counted, as in the 2s bands of N, O and F, is left out, so its count can be short.", "Energies are from the valence-band top, and states are counted down to −12 eV, or −17 for Ba 5p. A shell may have gaps between its marks, so its centre is a mean and needn't be a level. Weight in a distant band can pull a mark far out, and the centre too.", "The shares of the highest filled and the lowest empty state are means over any states that are degenerate with them. Those within 0.3 eV can differ, since a flatter band nearby can outweigh that state.", "The rest of the states lies in shells that aren't named, such as most elements' outer s, or in no orbital, as between the atoms. Most metals' empty p shells aren't projected on, so their neighbours' counts and shares take in part of that weight.", "The empty d shell of Ba is projected on for the shares, and not for the counts.", "The d shell of Ba is wide enough to take in part of the neighbours' states, so its weight in the filled states can be too high.", "These states are calculated without spin–orbit coupling, which would split Ba 5p and Ta 5d.", "The remaining notes are on the crystal's structure and ground state.", "The gap in r²SCAN is typically 20 to 30% too narrow, by our tests."], "structure": {"cell": {"a": 12.592, "c": 3.952}, "sites": [["Ba", "2a", 0, 0, 0], ["Ba", "4g", 0.1638, 0.6638, 0], ["Ti", "2c", 0, 0.5, 0.5], ["Ta", "8j", 0.0742, 0.2166, 0.5], ["O", "2d", 0, 0.5, 0], ["O", "4h", 0.2813, 0.7813, 0.5], ["O", "8i", 0.0793, 0.2063, 0], ["O", "8j", 0.0056, 0.6554, 0.5], ["O", "8j", 0.0669, 0.8584, 0.5]], "relaxed_in": "r²SCAN", "starting_structure": "a calculated one from the Materials Project"}, "values": {"filled_shells": {"Ba 5p": {"electrons_per_atom": 5.9, "centre_eV": -10.81, "lower_mark_eV": -11.2, "upper_mark_eV": -9.0}, "Ti 3d": {"electrons_per_atom": 1.9, "centre_eV": -3.17, "lower_mark_eV": -4.9, "upper_mark_eV": -1.2}, "Ta 5d": {"electrons_per_atom": 2.3, "centre_eV": -4.08, "lower_mark_eV": -5.6, "upper_mark_eV": -2.4}, "O 2p": {"electrons_per_atom": 5.0, "centre_eV": -2.58, "lower_mark_eV": -4.9, "upper_mark_eV": -0.8}}, "shares_within_0.3_eV_of_the_valence_band_top_percent": {"O 2p": 93, "Ti 3d": 3, "Ba 5d": 1, "Ta 5d": 1, "the rest": 1}, "shares_within_0.3_eV_of_the_conduction_band_bottom_percent": {"Ti 3d": 47, "Ta 5d": 47, "O 2p": 4, "Ba 5d": 1, "the rest": 1}, "shares_of_the_highest_filled_state_percent": {"O 2p": 94, "Ti 3d": 4, "the rest": 1}, "shares_of_the_lowest_empty_state_percent": {"Ta 5d": 52, "Ti 3d": 44, "O 2p": 2, "Ba 5d": 1, "the rest": 1}}, "ground_state": {"method": "r²SCAN", "program": "our DFT code", "energy_above_hull_meV_per_atom": 9, "magnetic_order": "none"}, "notes_on_the_results": {"notes": ["The highest energy at which Ba 5p holds most of the states is −10.09 eV, and the next band begins 4.15 eV above that."]}, "run_times": {"this_property": ["Our DFT code, r²SCAN single point with density of states, 2 runs (46 atoms, 63 k-points, 350-point k-mesh for the density of states): 2.3 min each on 16 vCPUs (Intel Xeon).", "Of these, the runs added for the analysis of the shells (methods run: r²SCAN) used 36 vCPU-minutes.", "Of these, the runs added for the analysis of the band edges (methods run: r²SCAN) used 37 vCPU-minutes.", "A calculation may also rest on runs that weren't added for it."]}}